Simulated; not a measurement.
{"formula": "Li2SiO3", "space_group": "Cmc2_1", "property": "relaxed structure and formation energy", "method": {"name": "r²SCAN", "program": "dft", "known_error": "On oxides and halides in our tests, it missed measured formation enthalpies by 0.07 eV per atom and volumes by 1% on average. Its competing phases and elements may have used one too. Put on one zero, their energies agreed within 0.13 meV per atom in nine of ten, but about one magnetic run in fifty ended in another state."}, "notes": ["A learned potential took the relaxation's first steps, and DFT finished it. No distortion of lower symmetry was looked for, except any that an order of spins or orbitals brings, so the crystal may be unstable against one.", "The hull is built from a list of measured and predicted phases of these elements, in the same method. Most of those were relaxed by a learned potential and then loosely by DFT, which in a few left the potential's cell as it was.", "A label such as O1 counts that element's sites, in the structure's order.", "The formation energy is relative to bcc Li, diamond Si and O₂ molecules.", "The gap in r²SCAN is typically 20 to 30% too narrow, by our tests."], "structure": {"cell": {"a": 9.353, "b": 5.364, "c": 4.665}, "sites": [["Li", "8b", 0.1741, 0.1562, 0], ["Si", "4a", 0, 0.3281, 0.4959], ["O", "4a", 0, 0.3845, 0.8503], ["O", "8b", 0.1452, 0.1901, 0.4128]], "relaxed_in": "r²SCAN", "before_relaxation": {"source": "a measured one from the Crystallography Open Database", "space_group": "Cmc2_1", "cell": {"a": 9.394, "b": 5.404, "c": 4.649}, "sites": [["Li", "8b", 0.1737, 0.1551, 0], ["Si", "4a", 0, 0.3297, 0.4936], ["O", "4a", 0, 0.3857, 0.8485], ["O", "8b", 0.1446, 0.1923, 0.4132]]}}, "values": {"formation_energy_eV_per_atom": -2.734, "energy_above_hull_meV_per_atom": 0, "cohesive_energy_eV_per_atom": 5.46, "band_gap_eV": 6.07, "gap_is_direct": false, "least_direct_gap_eV": 6.37, "density_g_per_cm3": 2.55, "volume_Å3_per_atom": 9.75, "magnetic_order": "none", "dimensions_of_bonding": 3, "is_polar": true, "nearest_neighbours_Å": {"Si–O": 1.59, "Li–O": 1.92}, "neighbours": {"Li": "4 O (2 at 1.92, 1 at 1.95 and 1 at 2.15 Å) [LiO₄ tetrahedron, uneven bonds, angles 99 to 120°; 1 more O at 2.76 Å]", "Si": "4 O (2 at 1.59 and 2 at 1.68 Å) [SiO₄ tetrahedron, angles 103 to 117°]", "O1": "2 Si at 1.68 Å (124° apart) and 2 Li at 2.15 Å", "O2": "1 Si at 1.59 Å and 3 Li (2 at 1.92 and 1 at 1.95 Å)"}, "shortest_distances_of_other_pairs_Å": {"Li–Li": 2.87, "Si–Si": 2.97, "Li–Si": 2.98}, "lowest_mixture_of_other_formulas": [{"formula": "Li6Si2O7", "space_group": "P-42_1m", "share_of_atoms": 0.625, "formation_energy_eV_per_atom": -2.608, "structure_is_from": "the Materials Project"}, {"formula": "Li2Si2O5", "space_group": "Ccc2", "share_of_atoms": 0.375, "formation_energy_eV_per_atom": -2.833, "structure_is_from": "the Materials Project"}], "energy_above_that_mixture_meV_per_atom": -42}, "measured": ["Measured at 298 K: a = 9.394 Å, b = 5.404 Å and c = 4.649 Å (Arima et al., Journal of the Ceramic Society of Japan, 2023; COD 1572506). The relaxed volume is 0.8% smaller. In the measured cell, the relaxed fractional coordinates put every atom within 0.02 Å of its measured place.", "The measured enthalpy of formation is −2.846 eV per atom, at 298 K, by hydrofluoric acid solution calorimetry, taken here to be of the form with space group Cmc2_1 (Bennington et al., Bureau of Mines Report of Investigations 8187, 1976).", "The measured melting point is 1474 K (quoted by Kracek, Geological Survey Bulletin 1144-D, 1963).", "The measured heat capacity is 16.52 J/(K·mol of atoms), at 298 K (quoted by the CRC Handbook of Chemistry and Physics, 2000).", "The measured standard entropy is 13.3 J/(K·mol of atoms), at 298 K (quoted by the CRC Handbook of Chemistry and Physics, 2000).", "A measured enthalpy of formation is usually for about 298 K, and from the elements in their standard states. It includes zero-point motion and the heat that the compound and its elements take up from 0 K, which a calculated formation energy leaves out.", "Measured: density 2.52 g/cm³ (298 K).", "Measured: formation enthalpy -1648.1 kJ/mol (298 K).", "Measured: formation enthalpy -1648 kJ/mol (powder, 298.15 K, hydrofluoric acid solution calorimetry).", "Measured: formation enthalpy -1649.5 kJ/mol, or -2.8493 eV/atom (orthorhombic, 298.15 K).", "Measured: volume 9.84 Å³/atom (diffraction).", "Measured: volume 9.83 Å³/atom (298 K, diffraction)."], "notes_on_the_results": {"notes": ["Through its 4 O, Li shares corners with 7 Li (Li–O–Li 96 to 104°) and 5 Si. Through its 4 O, Si shares corners with 10 Li and 2 Si (Si–O–Si 124°).", "Learned potentials relaxed some other structures of this formula and put them higher, and DFT didn't calculate them. The nearest is in space group C2/c, and is estimated to lie about 75 meV per atom higher.", "The relaxed crystal is itself among the listed phases, one from the Materials Project, and the Materials Project or the COD lists a sample in its space group.", "No moments survive from a start with parallel spins.", "The band gap is indirect, from the zone-boundary point k = (0, 0, 0.5) to Γ. The least direct gap lies at Γ. Here k is in the reciprocal axes of the conventional cell."]}, "run_times": {"relaxation_and_ground_state": ["r²SCAN single point, 2 runs (12 atoms): 10 s (96 k-points, spin-polarised) and 12 s (336 k-points) on 4 vCPUs (Intel Xeon).", "r²SCAN relaxation (12 atoms, 96 k-points, 6 steps): 17 s on 4 vCPUs (Intel Xeon Platinum 8259CL).", "r²SCAN single point with band energies, 3 runs (12 atoms, 96 k-points): from 5 s (bands at 15 k-points) to 11 s (bands at 115 k-points) on 4 vCPUs, summing to 21 s.", "Together these used 4.0 vCPU-minutes."]}}